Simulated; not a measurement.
{"formula": "W3MoTe4Se4", "space_group": "P3m1", "property": "relaxed structure and formation energy", "method": {"name": "r²SCAN+rVV10", "program": "our DFT code", "known_error": "On layered crystals in our tests, it missed measured formation enthalpies by 0.08 eV per atom and volumes by 1.9% on average. Its competing phases and elements may have used any of our builds. Put on one zero, their energies agreed within 0.13 meV per atom in nine of ten, but about one magnetic run in fifty ended in another state."}, "notes": ["A learned potential took the relaxation's first steps, and DFT finished it. No distortion of lower symmetry was looked for, except any that an order of spins or orbitals brings, so the crystal may be unstable against one.", "The values with spin–orbit coupling rest on a further run, with no atom moved. All the others leave it out. In our tests on six compounds, our DFT code and VASP differed by 0.01 eV per atom on average in the coupling's effect on the formation energy.", "The hull is built from a list of measured and predicted phases of these elements, in the same method. Most of those were relaxed by a learned potential and then loosely by DFT, which in a few left the potential's cell as it was.", "In our tests the cohesive energies of 22 transition metals missed by 0.4 eV per atom on average, and a compound carries its elements' errors in proportion.", "A label such as W1 counts that element's sites, in the structure's order.", "The formation energy is relative to bcc W, bcc Mo, trigonal Te and trigonal Se.", "Without spin–orbit coupling, a narrow gap in r²SCAN+rVV10 of a compound of Sb, Te, Hg or Tl can be too wide as well as too narrow.", "With spin–orbit coupling a gap in r²SCAN+rVV10 is usually too narrow, so it needn't be nearer the real one than the gap without."], "caution": "Some of these results are doubtful; see the notes after them.", "structure": {"cell": {"a": 3.412, "c": 27.417}, "sites": [["W", "1a", 0, 0, 0], ["W", "1a", 0, 0, 0.4862], ["W", "1b", "1/3", "2/3", 0.2363], ["Mo", "1b", "1/3", "2/3", 0.75], ["Te", "1a", 0, 0, 0.6828], ["Te", "1a", 0, 0, 0.8173], ["Te", "1b", "1/3", "2/3", 0.4187], ["Te", "1b", "1/3", "2/3", 0.5537], ["Se", "1a", 0, 0, 0.1769], ["Se", "1a", 0, 0, 0.2956], ["Se", "1b", "1/3", "2/3", 0.0593], ["Se", "1b", "1/3", "2/3", 0.9406]], "relaxed_in": "r²SCAN+rVV10", "before_relaxation": {"source": "a calculated one from the Alexandria database", "space_group": "P3m1", "cell": {"a": 3.433, "c": 29.143}, "sites": [["W", "1a", 0, 0, 0], ["W", "1a", 0, 0, 0.4917], ["W", "1b", "1/3", "2/3", 0.2415], ["Mo", "1b", "1/3", "2/3", 0.7505], ["Te", "1a", 0, 0, 0.6867], ["Te", "1a", 0, 0, 0.8143], ["Te", "1b", "1/3", "2/3", 0.4276], ["Te", "1b", "1/3", "2/3", 0.5558], ["Se", "1a", 0, 0, 0.1851], ["Se", "1a", 0, 0, 0.2979], ["Se", "1b", "1/3", "2/3", 0.0564], ["Se", "1b", "1/3", "2/3", 0.9436]]}}, "values": {"formation_energy_eV_per_atom": -0.37, "energy_above_hull_meV_per_atom": 42, "cohesive_energy_eV_per_atom": 4.7, "band_gap_eV": 0.63, "gap_is_direct": true, "least_direct_gap_eV": 0.63, "density_g_per_cm3": 8.85, "volume_Å3_per_atom": 23.04, "magnetic_order": "none", "formation_energy_with_spin_orbit_eV_per_atom": -0.348, "band_gap_with_spin_orbit_eV": 0.4, "least_direct_gap_with_spin_orbit_eV": 0.4, "dimensions_of_bonding": 2, "is_polar": true, "nearest_neighbours_Å": {"W–Se": 2.55, "Mo–Te": 2.7, "W–Te": 2.7}, "neighbours": {"W1 and W3": "6 Se at 2.55 to 2.56 Å and 6 W at 3.41 Å [WSe₆ trigonal prism]", "W2": "6 Te at 2.70 Å and 6 W at 3.41 Å [WTe₆ trigonal prism]", "Mo": "6 Te at 2.70 Å [MoTe₆ trigonal prism]", "Te1 and Te2": "3 Mo at 2.70 Å", "Te3 and Te4": "3 W at 2.70 Å", "Se1, Se2, Se3 and Se4": "3 W at 2.55 to 2.56 Å"}, "shortest_distances_of_other_pairs_Å": {"Mo–Mo": 3.41}, "lowest_mixture_of_other_formulas": [{"formula": "WSe2", "space_group": "P6_3/mmc", "share_of_atoms": 0.5, "formation_energy_eV_per_atom": -0.614, "structure_is_from": "the Materials Project"}, {"formula": "MoTe2", "space_group": "P6_3/mmc", "share_of_atoms": 0.25, "formation_energy_eV_per_atom": -0.306, "structure_is_from": "the Materials Project"}, {"formula": "WTe2", "space_group": "Pmn2_1", "share_of_atoms": 0.25, "formation_energy_eV_per_atom": -0.115, "structure_is_from": "the Materials Project"}], "energy_above_that_mixture_meV_per_atom": 42}, "notes_on_the_results": {"notes": ["With a gap as narrow as this crystal's, r²SCAN+rVV10 can put the wrong valley lowest, as it does in Ge.", "Through their 6 Se, W1 and W3 each share edges with 6 W. Through its 6 Te, W2 shares edges with 6 W. Through its 6 Te, Mo shares edges with 6 Mo.", "The strongest bonds, judged by their lengths, form layers, and the shortest contact between those is Se–Se at 3.78 Å.", "Another structure of this formula, one from the Materials Project in space group P3m1 too but with its atoms arranged differently, lies 21 meV per atom above the crystal.", "No moments survive from a start with parallel spins.", "The band gap is direct, at K."]}, "run_times": {"relaxation_and_ground_state": ["The learned potential PET-MAD, first guess at the structure, which DFT may not use (12 atoms): 20 s on 4 vCPUs (Intel Xeon).", "Our DFT code, r²SCAN+rVV10 single point, 2 runs (12 atoms): 18 s (64 k-points) and 19 s (49 k-points, spin-polarised) on 4 vCPUs (AMD EPYC).", "Our DFT code, r²SCAN+rVV10 relaxation, 2 runs (12 atoms, 49 k-points): 17 s (2 steps) and 27 s (7 steps) on 4 vCPUs (AMD EPYC).", "Our DFT code, r²SCAN+rVV10 relaxation (12 atoms, 144 k-points, 2 steps): 9 s on 16 vCPUs (AMD EPYC).", "Our DFT code, r²SCAN+rVV10 single point with band energies, 2 runs (12 atoms, 144 k-points): 8 s (bands at 23 k-points) and 17 s (bands at 65 k-points) on 16 vCPUs (AMD EPYC).", "Our DFT code, r²SCAN+rVV10+SOC single point with band energies, 2 runs (12 atoms, 64 k-points): 22 s (bands at 8 k-points) and 23 s (with a search for the band edges over many further k-points) on 16 vCPUs (AMD EPYC).", "Together these used 28 vCPU-minutes."]}}